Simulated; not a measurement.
{"formula": "Ta6Co16Si7", "space_group": "Fm-3m", "property": "phonon spectrum", "method": {"name": "harmonic phonons by finite displacements in r²SCAN", "program": "The DFT code for the forces and phonopy 4.13 for the interpolation, with our own scripts for the force constants and sums", "known_error": "In our tests on crystals that r²SCAN makes magnetic metals, the highest optical frequency at Γ, without any longitudinal shift, was typically 4% from the measured one and at worst 19% (12 crystals), but it gave a stable ferromagnet (hcp Co) a large imaginary mode in two programs."}, "notes": ["The force constants are from frozen waves at 3 distinct wavevectors, on a superlattice that is at least 15 Å across.", "The electrons are smeared by 0.15 eV, which weakens any anomaly that comes from the Fermi surface.", "The sums over the modes are given whether or not the crystal survives to each temperature, and leave out anharmonicity, thermal expansion, the electrons' part and the spins' part.", "The k-points can move a metal's low modes far: in our tests a denser mesh raised one by half in one metal, and made a large imaginary one real in another.", "The spectrum is that of this magnetic state, and weak moments that the real metal lacks could hide an instability.", "An instability that the Fermi surface causes between the calculated wavevectors could be missed, as could a weak one to a uniform strain.", "The Debye temperature is that of a Debye spectrum with the same mean frequency, and can lie far from the usual one, which rests on the sound waves.", "The dispersion's lines are in the reciprocal axes of the conventional cell, and run from Γ up to the wave that doubles the primitive cell. A point with * is interpolated, which is least sure for the lowest branches, and can make a real mode imaginary.", "The values leave out spin–orbit coupling.", "The remaining notes are on the crystal's structure and ground state.", "r²SCAN can give a metal moments that are too large, or that the real one lacks, and can choose the wrong order."], "caution": "The crystal's structure or ground state is in some doubt; see the notes after the results.", "values": {"has_imaginary_modes": false, "highest_frequency_cm-1": 492, "optical_frequencies_at_gamma_cm-1": [93, 93, 113, 113, 113, 113, 113, 113, 117, 117, 117, 139, 139, 139, 139, 140, 140, 140, 170, 170, 177, 177, 177, 181, 181, 181, 183, 183, 183, 200, 200, 200, 215, 215, 218, 218, 218, 228, 228, 228, 234, 234, 239, 239, 239, 247, 247, 247, 253, 253, 253, 257, 259, 259, 259, 288, 294, 316, 316, 323, 323, 323, 323, 323, 323, 328, 337, 337, 337, 376, 376, 376, 396, 396, 396, 418, 418, 418, 465, 482, 482, 482, 492, 492], "frequencies_at_zone_boundary_cm-1": {"L": [81, 81, 84, 84, 102, 102, 108, 111, 115, 119, 119, 121, 121, 124, 124, 124, 129, 137, 153, 153, 162, 162, 170, 173, 173, 176, 178, 178, 178, 180, 180, 192, 199, 200, 200, 209, 209, 209, 216, 216, 219, 230, 230, 232, 233, 233, 241, 241, 242, 249, 253, 253, 256, 257, 257, 273, 277, 279, 279, 298, 303, 304, 304, 305, 320, 320, 324, 324, 325, 325, 327, 357, 380, 387, 387, 393, 393, 395, 421, 421, 421, 474, 476, 485, 485, 485, 485], "X": [88, 89, 89, 92, 92, 97, 105, 105, 106, 114, 115, 115, 128, 130, 130, 130, 135, 145, 147, 147, 147, 167, 168, 168, 173, 176, 182, 183, 183, 185, 185, 186, 186, 200, 205, 212, 214, 214, 215, 215, 225, 225, 227, 232, 232, 234, 235, 240, 246, 254, 254, 254, 254, 254, 262, 265, 279, 282, 294, 294, 298, 302, 302, 306, 307, 310, 325, 326, 326, 328, 328, 352, 388, 388, 390, 390, 391, 396, 418, 425, 425, 476, 477, 478, 478, 488, 490]}, "dispersion_cm-1": {"(ζ, 0, 0)": {"ζ = 0": [0, 0, 0, 93, 93, 113, 113, 113, 113, 113, 113, 117, 117, 117, 139, 139, 139, 139, 140, 140, 140, 170, 170, 177, 177, 177, 181, 181, 181, 183, 183, 183, 200, 200, 200, 215, 215, 218, 218, 218, 228, 228, 228, 233, 233, 239, 239, 239, 247, 247, 247, 253, 253, 253, 257, 259, 259, 259, 288, 294, 316, 316, 323, 323, 323, 323, 323, 323, 328, 337, 337, 337, 376, 376, 376, 396, 396, 396, 418, 418, 418, 465, 482, 482, 482, 492, 492], "ζ = 1/2*": [52, 52, 85, 90, 95, 108, 108, 110, 110, 115, 117, 117, 118, 121, 132, 132, 136, 141, 143, 143, 163, 165, 172, 175, 175, 175, 177, 180, 180, 182, 182, 188, 197, 197, 200, 205, 215, 217, 219, 222, 222, 223, 223, 234, 235, 235, 236, 240, 244, 244, 252, 257, 257, 261, 261, 264, 276, 276, 284, 293, 295, 309, 313, 320, 320, 324, 324, 324, 325, 327, 327, 346, 382, 382, 383, 395, 395, 396, 419, 421, 421, 469, 480, 480, 485, 486, 491], "ζ = 1": [88, 89, 89, 92, 92, 97, 105, 105, 106, 114, 115, 115, 128, 130, 130, 130, 135, 145, 147, 147, 147, 167, 168, 168, 173, 176, 182, 183, 183, 185, 185, 186, 186, 200, 205, 212, 214, 214, 215, 215, 225, 225, 227, 232, 232, 234, 235, 240, 246, 254, 254, 254, 254, 254, 262, 265, 279, 282, 294, 294, 298, 302, 302, 306, 307, 310, 325, 326, 326, 328, 328, 352, 388, 388, 390, 390, 391, 396, 418, 425, 425, 476, 477, 478, 478, 488, 490]}, "(ζ, ζ, 0)": {"ζ = 0": [0, 0, 0, 93, 93, 113, 113, 113, 113, 113, 113, 117, 117, 117, 139, 139, 139, 139, 140, 140, 140, 170, 170, 177, 177, 177, 181, 181, 181, 183, 183, 183, 200, 200, 200, 215, 215, 218, 218, 218, 228, 228, 228, 233, 233, 239, 239, 239, 247, 247, 247, 253, 253, 253, 257, 259, 259, 259, 288, 294, 316, 316, 323, 323, 323, 323, 323, 323, 328, 337, 337, 337, 376, 376, 376, 396, 396, 396, 418, 418, 418, 465, 482, 482, 482, 492, 492], "ζ = 1/2*": [71, 72, 90, 93, 102, 105, 106, 108, 111, 115, 116, 119, 122, 123, 126, 129, 135, 137, 145, 152, 163, 164, 170, 174, 174, 176, 177, 177, 180, 181, 183, 188, 195, 200, 203, 205, 210, 211, 215, 221, 226, 226, 228, 229, 232, 239, 241, 241, 241, 249, 250, 255, 256, 257, 264, 265, 272, 280, 285, 295, 298, 298, 310, 311, 314, 321, 323, 324, 325, 326, 330, 357, 383, 384, 385, 393, 394, 396, 420, 421, 422, 472, 479, 480, 484, 486, 489], "ζ = 1": [88, 89, 89, 92, 92, 97, 105, 105, 106, 114, 115, 115, 128, 130, 130, 130, 135, 145, 147, 147, 147, 167, 168, 168, 173, 176, 182, 183, 183, 185, 185, 186, 186, 200, 205, 212, 214, 214, 215, 215, 225, 225, 227, 232, 232, 234, 235, 240, 246, 254, 254, 254, 254, 254, 262, 265, 279, 282, 294, 294, 298, 302, 302, 306, 307, 310, 325, 326, 326, 328, 328, 352, 388, 388, 390, 390, 391, 396, 418, 425, 425, 476, 477, 478, 478, 488, 490]}, "(ζ, ζ, ζ)": {"ζ = 0": [0, 0, 0, 93, 93, 113, 113, 113, 113, 113, 113, 117, 117, 117, 139, 139, 139, 139, 140, 140, 140, 170, 170, 177, 177, 177, 181, 181, 181, 183, 183, 183, 200, 200, 200, 215, 215, 218, 218, 218, 228, 228, 228, 233, 233, 239, 239, 239, 247, 247, 247, 253, 253, 253, 257, 259, 259, 259, 288, 294, 316, 316, 323, 323, 323, 323, 323, 323, 328, 337, 337, 337, 376, 376, 376, 396, 396, 396, 418, 418, 418, 465, 482, 482, 482, 492, 492], "ζ = 1/4*": [47, 47, 77, 92, 92, 109, 109, 112, 115, 116, 116, 116, 118, 118, 133, 133, 136, 138, 144, 144, 154, 171, 171, 177, 177, 177, 178, 179, 179, 182, 182, 183, 199, 199, 204, 210, 210, 213, 222, 222, 224, 224, 224, 234, 234, 236, 237, 240, 240, 250, 250, 256, 256, 257, 261, 264, 269, 269, 285, 295, 306, 309, 309, 321, 323, 323, 323, 323, 325, 331, 331, 346, 379, 381, 381, 395, 395, 396, 420, 420, 420, 468, 480, 483, 483, 489, 489], "ζ = 1/2": [81, 81, 84, 84, 102, 102, 108, 111, 115, 119, 119, 121, 121, 124, 124, 124, 129, 137, 153, 153, 162, 162, 170, 173, 173, 176, 178, 178, 178, 180, 180, 192, 199, 200, 200, 209, 209, 209, 216, 216, 219, 230, 230, 232, 233, 233, 241, 241, 242, 249, 253, 253, 256, 257, 257, 273, 277, 279, 279, 298, 303, 304, 304, 305, 320, 320, 324, 324, 325, 325, 327, 357, 380, 387, 387, 393, 393, 395, 421, 421, 421, 474, 476, 485, 485, 485, 485]}}, "density_of_states": {"bin_width_cm-1": 25, "percent_of_modes": [0, 0, 1, 4, 10, 7, 6, 10, 9, 10, 8, 5, 8, 3, 1, 7, 3, 0, 1, 6]}, "mean_frequency_cm-1": 246, "mean_frequency_by_element_cm-1": {"Ta": 120, "Co": 243, "Si": 361}, "debye_temperature_of_the_mean_frequency_K": 472, "widest_gap_cm-1": 40, "branch_groups": [{"branches": 72, "range_cm-1": [0, 360], "kinetic_energy_percent": {"Co": 62, "Ta": 25, "Si": 13}}, {"branches": 6, "range_cm-1": [376, 396], "kinetic_energy_percent": {"Si": 78, "Co": 20}}, {"branches": 3, "range_cm-1": [418, 425], "kinetic_energy_percent": {"Si": 62, "Co": 38}}, {"branches": 6, "range_cm-1": [465, 492], "kinetic_energy_percent": {"Si": 81, "Co": 19}}], "zero_point_energy_meV_per_atom": 45.7, "vibrational_free_energy_meV_per_atom": {"50 K": 46, "100 K": 44, "200 K": 32, "298 K": 10, "600 K": -96, "1000 K": -295}, "vibrational_entropy_J_per_K_mol_atoms": {"50 K": 1.3, "100 K": 6.2, "200 K": 16.8, "298 K": 25.0, "600 K": 41.2, "1000 K": 53.7}, "isochoric_heat_capacity_J_per_K_mol_atoms": {"50 K": 3.6, "100 K": 11.1, "200 K": 19.0, "298 K": 21.9, "600 K": 24.1, "1000 K": 24.6}, "isochoric_specific_heat_at_298_K_J_per_g_K": 0.285, "mean_on_site_force_constant_N_per_m": {"Ta": 169, "Co": 225, "Si": 231}, "rms_displacement_along_one_axis_at_298_K_Å": {"Ta": 0.059, "Co": 0.057, "Si": 0.06}, "rms_displacement_along_one_axis_at_0_K_Å": {"Ta": 0.029, "Co": 0.036, "Si": 0.043}}, "structure": {"cell": {"a": 11.122}, "sites": [["Ta", "24e", 0.2968, 0, 0], ["Co", "32f", 0.1183, 0.1183, 0.1183], ["Co", "32f", 0.3295, 0.3295, 0.3295], ["Si", "4a", 0, 0, 0], ["Si", "24d", 0, 0.25, 0.25]], "relaxed_in": "r²SCAN", "starting_structure": "a calculated one from the Materials Project"}, "ground_state": {"method": "r²SCAN", "program": "dft", "energy_above_hull_meV_per_atom": 0, "magnetic_order": "antiferromagnetic", "kind_of_order_is_decided_in_this_method": false}, "notes_on_the_results": {"notes": ["The zone's boundary is listed only where a wave doubles the cell. The softest mode there has 83% of its kinetic energy on Ta and 13% on Co, and moves the atoms mostly across the wavevector. Ta moves furthest.", "The forces are those of its calculated antiferromagnetic order at 0 K.", "The remaining notes are on the crystal's structure and ground state.", "The magnetic order is undecided, since the lowest states are too close to rank with confidence."]}, "run_times": {"this_property": ["r²SCAN single point, 29 runs (spin-polarised): from 37 s (29 atoms, 6×6×6 k-mesh) to 12 min (58 atoms, 108 k-points) on 16 vCPUs (AMD EPYC), summing to 3.4 h.", "phonopy, phonon spectrum and thermal properties from given force constants (29 atoms): 3 s on 4 vCPUs (AMD EPYC).", "phonopy, phonon density of states from given force constants (29 atoms): 2 s on 4 vCPUs (AMD EPYC).", "phonopy, phonon dispersion from given force constants (29 atoms): 2 s on 4 vCPUs (AMD EPYC).", "Together these used 55 vCPU-hours."]}}